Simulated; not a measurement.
{"formula": "La6AuAs5", "space_group": "C2/m", "property": "electric field gradients and quadrupole couplings", "method": {"name": "r²SCAN+rVV10", "program": "dft", "known_error": "These runs use's own PAW data, which differ from the ground state's."}, "notes": ["The gradients are for atoms at rest. Vzz is the tensor's principal value of largest size. A coupling is the size of eQVzz/h, for the isotope's tabulated quadrupole moment Q (Stone, IAEA, INDC(NDS)-0833, 2021). A site's number counts its element's sites in the structure's order.", "Spin–orbit coupling is left out, which can move the gradients at and beside Au. In our tests it moved some heavy elements' by next to nothing, and Bi's in Bi₂Se₃ by over half."], "caution": "Some of these results are doubtful; see the notes after them.", "values": {"sites": {"La1": {"Vzz_1e21_V_per_m2": 7.12, "asymmetry": 0.04, "isotope": "139La", "quadrupole_coupling_size_MHz": 35.4, "highest_NQR_line_MHz": 7.59}, "La2": {"Vzz_1e21_V_per_m2": 6.95, "asymmetry": 0.02, "isotope": "139La", "quadrupole_coupling_size_MHz": 34.6, "highest_NQR_line_MHz": 7.42}, "Au": {"Vzz_1e21_V_per_m2": -3.84, "asymmetry": 0.72, "Vzz_axis": "at 47° to its shortest bond (to La)", "isotope": "197Au", "quadrupole_coupling_size_MHz": 50.7, "highest_NQR_line_MHz": 27.5}, "As1": {"Vzz_1e21_V_per_m2": -2.25, "asymmetry": 0.81, "isotope": "75As", "quadrupole_coupling_size_MHz": 16.9, "highest_NQR_line_MHz": 9.33}, "As2": {"Vzz_1e21_V_per_m2": -1.14, "asymmetry": 0.55, "isotope": "75As", "quadrupole_coupling_size_MHz": 8.57, "highest_NQR_line_MHz": 4.49}, "As3": {"Vzz_1e21_V_per_m2": 1.56, "asymmetry": 0.27, "isotope": "75As", "quadrupole_coupling_size_MHz": 11.8, "highest_NQR_line_MHz": 5.95}}}, "structure": {"cell": {"a": 7.559, "b": 13.072, "c": 7.567, "beta": 109.36}, "sites": [["La", "4i", 0.2596, 0, 0.7421], ["La", "8j", 0.2412, 0.3269, 0.7448], ["Au", "2a", 0, 0, 0], ["As", "2d", 0, 0.5, 0.5], ["As", "4g", 0, 0.3332, 0], ["As", "4h", 0, 0.1654, 0.5]], "relaxed_in": "r²SCAN+rVV10", "starting_structure": "a calculated one from the Alexandria database"}, "ground_state": {"method": "r²SCAN+rVV10", "program": "dft", "energy_above_hull_meV_per_atom": 43, "magnetic_order": "none"}, "notes_on_the_results": {"notes": ["By Löwdin's projections in the DFT code, Au's d orbitals hold 9.69 electrons, and dxy + dx²−y² − (dxz + dyz)/2 − dz² is 0.00, with z along the axis of Vzz. These counts move charge from anions to cations, so they compare only between sites with like neighbours, and to about 0.03 electron. A positive imbalance makes Vzz more positive, but uneven p orbitals, which aren't counted, often outweigh it.", "The gradient at Au is less sure than the known error says. Those of linear gold(I) were 11 to 38% too small, and those of square-planar gold(III) up to 1.9 mm/s off, most of all where the measured one is near zero.", "At La1, La2, As1, As2 and As3, a coarser mesh of k-points may change the gradient by up to a quarter, or by 0.04 × 10²¹ V/m² where it is small.", "Where the asymmetry is near 1, Vzz's sign and axis say little."]}, "run_times": {"this_property": ["r²SCAN+rVV10 single point with electric field gradients (12 atoms, 576 k-points): 54 s on 16 vCPUs (Intel Xeon).", "r²SCAN+rVV10 single point with electric field gradients on a coarser k-mesh as a check (12 atoms, 256 k-points): 2.4 min on 4 vCPUs (Intel Xeon).", "r²SCAN+rVV10 single point (12 atoms, 256 k-points): 34 s on 16 vCPUs (AMD EPYC).", "Together these used 33 vCPU-minutes."]}}